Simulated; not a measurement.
{"formula": "C4H12I5N", "space_group": "C2/c", "property": "orbital make-up of the electronic states", "method": {"name": "r²SCAN+rVV10, with Löwdin's projections of the states", "program": "our DFT code", "known_error": "In our tests on 61 crystals, our DFT code and VASP agreed within 0.05 eV on a centre and 1 point on a share nine times in ten, but another choice of orbitals often changes a share by 10 to 60% of itself, and typically moves a centre by 0.1 eV, or by 0.3 for an early metal's d and 0.7 for a metal's p."}, "notes": ["Our DFT code projects the states on free atoms' orbitals, made orthogonal by Löwdin's method, and our own script averages over energy, so counts and shares are approximate.", "A shell's centre is the mean energy of the middle 80% of its filled states, over all its element's atoms, and its marks are the means around their 10% and 90% points. Its count includes its share of the bonds, so a formally empty shell has one too.", "What a shell has below the lowest energy that is counted, as in the 2s bands of N, O and F, is left out, so its count can be short.", "Energies are from the valence-band top, and states are counted down to −12 eV. A shell may have gaps between its marks, so its centre is a mean and needn't be a level. Weight in a distant band can pull a mark far out, and the centre too.", "The shares of the highest filled and the lowest empty state are means over any states that are degenerate with them. Those within 0.3 eV can differ, since a flatter band nearby can outweigh that state.", "The rest of the states lies in shells that aren't named, such as most elements' outer s, or in no orbital, as between the atoms.", "These states are calculated without spin–orbit coupling, which would split I 5p.", "The remaining notes are on the crystal's structure and ground state.", "With spin–orbit coupling a gap in r²SCAN+rVV10 is usually too narrow, so it needn't be nearer the real one than the gap without."], "caution": "The crystal's structure or ground state is in some doubt; see the notes after the results.", "values": {"filled_shells": {"C 2p": {"electrons_per_atom": 3.1, "centre_eV": -5.85, "lower_mark_eV": -8.3, "upper_mark_eV": -4.8}, "H 1s": {"electrons_per_atom": 0.6, "centre_eV": -5.89, "lower_mark_eV": -9.6, "upper_mark_eV": -4.8}, "N 2p": {"electrons_per_atom": 2.3, "centre_eV": -6.83, "lower_mark_eV": -8.3, "upper_mark_eV": -4.8}, "I 5p": {"electrons_per_atom": 5.1, "centre_eV": -1.51, "lower_mark_eV": -3.8, "upper_mark_eV": -0.2}}, "shares_within_0.3_eV_of_the_valence_band_top_percent": {"I 5p": 98, "the rest": 2}, "shares_within_0.3_eV_of_the_conduction_band_bottom_percent": {"I 5p": 93, "the rest": 6}, "shares_of_the_highest_filled_state_percent": {"I 5p": 98, "the rest": 2}, "shares_of_the_lowest_empty_state_percent": {"I 5p": 92, "the rest": 8}}, "structure": {"cell": {"a": 13.267, "b": 13.343, "c": 8.574, "beta": 106.82}, "sites": [["C", "8f", 0, 0.1106, 0.1082], ["C", "8f", 0.0959, 0.2402, 0.2919], ["H", "8f", 0.07, 0.0636, 0.42], ["H", "8f", -0.0009, 0.1585, 0.0052], ["H", "8f", 0.0942, 0.2858, 0.186], ["H", "8f", 0.071, 0.0648, 0.1419], ["H", "8f", 0.0948, 0.2878, 0.3946], ["H", "8f", 0.1652, 0.1921, 0.3225], ["N", "4e", 0, 0.1754, 0.25], ["I", "4e", 0, 0.6765, 0.25], ["I", "8f", 0.1606, 0.4775, 0.692], ["I", "8f", 0.191, 0.1259, 0.8297]], "relaxed_in": "r²SCAN+rVV10", "starting_structure": "a measured one from the Crystallography Open Database"}, "ground_state": {"method": "r²SCAN+rVV10", "program": "our DFT code", "energy_above_hull_meV_per_atom": 72, "magnetic_order": "none"}, "notes_on_the_results": {"notes": ["The remaining notes are on the crystal's structure and ground state.", "The crystal's relaxation moved far from the starting structure.", "In our tests on crystals of molecules, so narrow a gap in r²SCAN+rVV10 was typically 25 to 40% narrower than HSE06's, which may itself be too narrow."]}, "run_times": {"this_property": ["Our DFT code, r²SCAN+rVV10 single point with density of states (44 atoms, 3×3×3 k-mesh, 252-point k-mesh for the density of states): 1.9 min on 16 vCPUs (Intel Xeon)."]}}